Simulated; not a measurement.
{"formula": "Zn2P2S6", "space_group": "C2/m", "property": "band gap under pressure", "method": {"name": "r²SCAN+rVV10, from cells of slightly less and more volume with the shape and atoms relaxed, at 0 K", "program": "dft", "known_error": "In our tests of r²SCAN on nine mostly stiff crystals without moments, the gap's dE/d ln V was on average 1.0 eV from the measured one and its dE/dP 7 meV per GPa, though a soft crystal's error per GPa can be many times that."}, "notes": ["Its molecules, chains or layers are only weakly bound to one another, so the modulus, and any slope per GPa, is rough.", "The remaining notes are on the crystal's structure and ground state.", "The gap in r²SCAN+rVV10 is typically 20 to 30% too narrow, by our tests."], "structure": {"cell": {"a": 5.946, "b": 10.297, "c": 6.758, "beta": 106.93}, "sites": [["Zn", "4g", 0, 0.1674, 0], ["P", "4i", 0.4434, 0, 0.8303], ["S", "4i", 0.2505, 0, 0.2462], ["S", "8j", 0.2474, 0.3345, 0.2474]], "relaxed_in": "r²SCAN+rVV10", "starting_structure": "a calculated one from the Materials Project"}, "values": {"gap_slope_with_pressure_meV_per_GPa": 53.3, "gap_slope_with_log_volume_eV": -1.49, "least_direct_gap_slope_with_log_volume_eV": 1.52, "hydrostatic_bulk_modulus_GPa": 28.1}, "ground_state": {"method": "r²SCAN+rVV10", "program": "dft", "energy_above_hull_meV_per_atom": 0, "band_gap_eV": 2.51, "magnetic_order": "none"}, "notes_on_the_results": {"notes": ["With 2% less and more volume (steps of 0.02 in ln V), and the shape and atoms relaxed, the pressure changes by +0.62 and −0.50 GPa, which is a bulk modulus of 28.1 GPa. Each 1% of volume changes a by 0.13%, b by 0.13% and c by 0.68%, and the angles too.", "The r²SCAN+rVV10 gap changes by +31 meV when squeezed and by −29 meV when stretched, so dE/d ln V is −1.49 eV and dE/dP is 53.3 meV per GPa.", "The least direct gap changes by −33 meV when squeezed and by +28 meV when stretched, so its dE/d ln V is 1.52 eV and its dE/dP is −54.1 meV per GPa."]}, "run_times": {"this_property": ["r²SCAN+rVV10 relaxation in a fixed cell, 7 runs (10 atoms, 192 k-points): from 5 s (1 step) to 28 s (5 steps) on 16 vCPUs (AMD EPYC), summing to 86 s.", "r²SCAN+rVV10 single point with band energies, 2 runs (10 atoms, 48 k-points, bands at 61 k-points): 11 s each on 4 vCPUs (AMD EPYC).", "r²SCAN+rVV10 single point with band energies (10 atoms, 48 k-points, bands at 61 k-points): 4 s on 16 vCPUs (AMD EPYC).", "Together these used 25 vCPU-minutes."]}}